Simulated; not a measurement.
{"material": "amorphous Si₄₂Nb₃₂Ge₂₆ oxide", "nominal_atomic_percent": {"Ge": 8.23, "Nb": 10.13, "O": 68.35, "Si": 13.29}, "how_its_cells_were_made": "The learned potential PET-MAD-S 1.6 cooled 6 melts of about 98 atoms (starting temperature 3900 to 4300 K) at 85 to 94 K/ps, with its pressure corrected to DFT's, to 45% of their starting temperature, and then to 300 K in a few ps. VASP, in r²SCAN+rVV10 without spin, then relaxed each glass's atoms and volume at 0 K. Springs kept the hot anions from pairing. So fast a quench leaves more disorder than a real glass has, and the composition may really crystallise or unmix.", "cell": "Number 6 of 6. One cell's values scatter about the glass's.", "atoms_in_the_cell": {"Ge": 8, "Nb": 10, "O": 67, "Si": 13}, "structure": {"method": "A learned potential's quench, last relaxed in r²SCAN+rVV10 by our DFT code.", "cubic_cell_side_angstrom": 11.203, "positions_angstrom": {"Ge": [[1.8, 8.64, 0.35], [9.88, 9.84, 6.59], [0.75, 7.55, 6.43], [4.65, 7.67, 2.95], [9.88, 9.29, 0.72], [1.62, 3.99, 10.56], [2.39, 4.69, 5.52], [7.16, 2.59, 7.51]], "Nb": [[4.8, 3.18, 10.85], [8.69, 1.21, 2.61], [6.69, 9.75, 2.89], [3.86, 8.81, 6.28], [5.45, 9.64, 11.05], [6.6, 10.34, 8.09], [10.94, 1.32, 0.41], [1.76, 8.75, 3.59], [4.98, 1.54, 2.74], [1.67, 5.72, 2.48]], "O": [[1.68, 6.04, 6.36], [1.23, 0.95, 5.19], [6.03, 3.43, 6.5], [6.27, 7.97, 3.61], [6.52, 4.99, 4.39], [8.88, 4.66, 5.5], [7.93, 6.16, 9.69], [4.11, 4.82, 5.4], [0.29, 9.45, 0.02], [1.52, 0.87, 0.87], [5.68, 4.8, 10.35], [3.01, 3.05, 10.13], [0.46, 10.0, 3.83], [10.71, 1.07, 3.09], [9.4, 2.21, 1.15], [2.12, 3.21, 6.39], [1.69, 7.66, 1.84], [5.73, 1.92, 10.19], [7.52, 6.84, 5.99], [4.81, 8.86, 1.7], [4.88, 7.25, 6.13], [1.8, 4.48, 3.88], [0.44, 7.42, 8.14], [10.97, 5.76, 2.28], [7.04, 10.3, 9.83], [8.93, 8.42, 10.74], [1.1, 7.11, 4.06], [1.86, 8.84, 5.8], [8.27, 10.61, 3.4], [5.17, 2.69, 4.19], [6.56, 1.01, 7.75], [3.13, 8.78, 8.05], [8.63, 2.43, 4.08], [5.45, 10.95, 3.53], [4.28, 0.29, 0.94], [10.5, 6.38, 10.27], [1.79, 7.28, 10.44], [9.92, 8.25, 2.15], [8.69, 6.41, 3.61], [1.27, 5.06, 9.24], [3.65, 8.69, 4.15], [5.56, 8.05, 10.48], [4.72, 10.5, 9.21], [6.06, 5.79, 7.94], [10.38, 8.26, 5.95], [4.75, 3.0, 1.53], [6.34, 8.42, 7.85], [2.29, 9.88, 1.92], [7.01, 9.88, 1.09], [3.12, 1.05, 2.98], [6.88, 1.4, 2.14], [3.14, 9.47, 10.71], [2.02, 4.8, 0.89], [8.72, 6.21, 0.99], [7.5, 3.72, 8.79], [10.86, 2.99, 5.52], [11.04, 10.19, 7.84], [0.52, 1.6, 7.66], [3.66, 6.26, 2.8], [9.61, 10.98, 1.05], [8.69, 2.32, 6.73], [4.9, 10.23, 6.45], [10.83, 0.63, 9.88], [0.25, 3.03, 10.98], [10.03, 11.15, 5.44], [8.28, 10.03, 7.17], [2.04, 11.07, 8.92]], "Si": [[0.01, 0.26, 4.37], [9.59, 6.64, 2.29], [2.81, 0.21, 1.62], [9.26, 3.09, 5.43], [0.5, 0.26, 8.55], [5.46, 3.99, 5.12], [9.0, 6.79, 10.7], [6.8, 5.12, 9.21], [0.7, 6.57, 9.49], [7.89, 5.75, 4.84], [6.27, 7.07, 7.0], [3.19, 9.98, 9.14], [0.89, 2.19, 6.2]]}}, "density": {"method": "The volume that VASP's r²SCAN+rVV10 gave after the learned potential's quench.", "known_error": "It was 4% from the measured density (root mean square) in 45 oxide glasses and dense films.", "g_per_cm3": 3.48}, "thermal_conductivity": {"method": "Calculated by the harmonic theory of Allen and Feldman, in r²SCAN+rVV10 without spin, by our plane-wave PAW DFT code. That relaxed the cell's atoms again at its volume, to 0.003 eV/Å, and found its force constants by perturbation theory, at 500 eV and Γ. They were interpolated to 4×4×4 wavevectors, with the long-ranged forces of the Born charges. A mode's diffusivity sums its couplings to the others by the heat flux, and we gave that sum's delta function a Gaussian's standard deviation of 1.3 meV, which is four spacings of the lower half of the modes. The modes have Bose–Einstein statistics, and the structure is frozen at every temperature. Anharmonicity, the long free paths of sound waves, any electrons' heat and a film's interfaces are left out.", "known_error": "It usually reads low, and it failed its check on films. For about 55 bulk oxide glasses at room temperature, it gave a median 0.8 of the measured value, and 0.65 to 1.1 for eight in ten. About a quarter of those were measured as diffusivities, which we multiplied by our own heat capacities. For 19 oxide and nitride films the median was 0.8 too, but that range was 0.5 to 1.6, and it predicted the changes between one laboratory's films no better than assuming none. In–Zn and In–Ga–Zn oxides read 0.45 to 0.75, and no oxide of Hf or Zr could be checked. Other temperatures are nearly unchecked, and the cold values can be much lower still, as Si₃N₄'s was at 100 K.", "cautions": ["Some of these results are doubtful; see the notes after them."], "at_300_k_w_per_m_k": 0.742, "along_x_y_and_z_at_300_k_w_per_m_k": [0.752, 0.684, 0.79], "by_temperature_w_per_m_k": {"100 K": 0.425, "150 K": 0.553, "200 K": 0.637, "250 K": 0.697, "300 K": 0.742, "400 K": 0.803, "500 K": 0.842, "600 K": 0.866}, "notes_on_the_results": {"cautions": ["In this cell, some interpolated modes away from Γ are imaginary, and are left out.", "In this cell, halving or doubling the Gaussian changes the value at 100 K by 12%."]}}, "dielectric_response": {"method": "Perturbation theory in r²SCAN+rVV10 by our DFT code, on a shifted 2×2×2 mesh, with the ions' part from the harmonic modes at Γ. One soft mode can dominate that part in a cell.", "known_error": "These weren't themselves checked against measurements. In 356 oxide cells both constants were a median 2% above those of a method in VASP, whose static constant erred by about 25% against measured oxides. That one was 1.6 to 1.8 times too high for five of nine films with much La or Zr, and only 0.4 to 0.6 of the four highest measured constants, those of Nb₂O₅, SrTa₂O₆, LaLuO₃ and a bismuth borate.", "electronic_dielectric_constant": 3.03, "static_dielectric_constant": 8.23, "mean_born_charges_e": {"Ge": 3.64, "Nb": 5.01, "O": -1.88, "Si": 3.62}}, "run_times": ["r²SCAN+rVV10 relaxation, perturbation theory with a field and Allen–Feldman sums in our DFT code (98 atoms): 451 s on 16 vCPUs (AMD EPYC)."]}